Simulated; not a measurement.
{"formula": "PtSi3P2", "space_group": "P1", "property": "band gap under pressure", "method": {"name": "r²SCAN, from cells of slightly less and more volume with the shape and atoms relaxed, at 0 K", "program": "dft", "known_error": "In our tests of r²SCAN on nine mostly stiff crystals without moments, the gap's dE/d ln V was on average 1.0 eV from the measured one and its dE/dP 7 meV per GPa, though a soft crystal's error per GPa can be many times that."}, "notes": ["The slopes leave out spin–orbit coupling, which can change them."], "caution": "Some of these results are doubtful; see the notes after them.", "structure": {"cell": {"a": 4.867, "b": 5.502, "c": 8.104, "alpha": 91.51, "beta": 93.48, "gamma": 108.03}, "sites": [["Pt", "1a", 0, 0, 0], ["Pt", "1a", 0.1471, 0.283, 0.442], ["Si", "1a", 0.2045, 0.7375, 0.8379], ["Si", "1a", 0.3245, 0.0389, 0.2457], ["Si", "1a", 0.5012, 0.3093, 0.6743], ["Si", "1a", 0.7083, 0.6156, 0.1107], ["Si", "1a", 0.8134, 0.2471, 0.1961], ["Si", "1a", 0.8156, 0.8932, 0.5152], ["P", "1a", 0.339, 0.403, 0.9204], ["P", "1a", 0.4431, 0.682, 0.3273], ["P", "1a", 0.6424, 0.9779, 0.7593], ["P", "1a", 0.9427, 0.5555, 0.6046]], "relaxed_in": "r²SCAN", "starting_structure": "a calculated one from the Materials Project"}, "values": {"gap_slope_with_pressure_meV_per_GPa": 3.8, "gap_slope_with_log_volume_eV": -0.51, "least_direct_gap_slope_with_log_volume_eV": -1.39, "hydrostatic_bulk_modulus_GPa": 134}, "ground_state": {"method": "r²SCAN", "program": "dft", "energy_above_hull_meV_per_atom": 0, "band_gap_eV": 0.71, "band_gap_with_spin_orbit_eV": 0.69, "magnetic_order": "none"}, "notes_on_the_results": {"notes": ["With 2% less and more volume (steps of 0.02 in ln V), and the shape and atoms relaxed, the pressure changes by +2.80 and −2.55 GPa, which is a bulk modulus of 134 GPa. Each 1% of volume changes a by 0.37%, b by 0.30% and c by 0.33%, and the angles too.", "The r²SCAN gap changes by +8 meV when squeezed and by −13 meV when stretched, so dE/d ln V is −0.51 eV and dE/dP is 3.8 meV per GPa. The two sides differ, so that slope is rough.", "The least direct gap changes by +27 meV when squeezed and by −29 meV when stretched, so its dE/d ln V is −1.39 eV and its dE/dP is 10.4 meV per GPa.", "A slope of under 1 eV in the volume is within the method's error, so even its sign is unsure.", "The remaining notes are on the crystal's structure and ground state.", "At its size, the gap in r²SCAN is typically 20 to 40% too narrow, by our tests, and can be under half the real one."]}, "run_times": {"this_property": ["r²SCAN relaxation in a fixed cell, 9 runs (12 atoms, 192 k-points): from 19 s (3 steps) to 77 s (4 steps) on 16 vCPUs, summing to 7.3 min.", "r²SCAN single point with band energies, 3 runs (12 atoms, 120 k-points, bands at 90 k-points): 9 to 14 s each on 16 vCPUs, summing to 32 s.", "Together these used 2.1 vCPU-hours."]}}